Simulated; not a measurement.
{"formula": "ZnSb2Te", "space_group": "R3m", "property": "one free layer's structure and bands, and the energy to peel it off the crystal", "method": {"name": "r²SCAN+rVV10", "program": "dft", "known_error": "In our tests its exfoliation energies lay within the wide scatter of measurements for three crystals and 35% under the one measurement for a fourth, the gaps of 11 monolayers were on average a fifth narrower than tunnelling spectra give on a substrate (which itself narrows them), and the ionisation energies of three dichalcogenides were within 0.15 eV of the usual values on a substrate, so that with the narrow gaps their affinities came out 0.4 to 0.6 eV too large, while wide-gap BN's ionisation energy was 1.5 eV too small."}, "notes": ["A layer's two faces differ, and the crystal's layers all point one way, so the free layer's energy includes that of the field across it, which the crystal lacks.", "The layer is polar, so its ionisation energies and affinities are for its lower face and then its upper one, by the heights in its structure.", "The layer's values leave out spin–orbit coupling, which can narrow a gap by several tenths of an eV, and move its edges, where they have Sb or Te states.", "The layer was relaxed with about 14 Å of vacuum between its images, keeping its symmetry, and wasn't tested for distortions or unstable vibrations. Its cell is converged to about 0.3% by its stress, with any steps made between relaxations in fixed cells.", "The space group and the ground state are the bulk crystal's, as are the sizes of the errors in the later notes, though their warnings about the method hold for the layer too.", "The remaining notes are on the crystal's structure and ground state.", "Without spin–orbit coupling, a narrow gap in r²SCAN+rVV10 of a compound of Sb, Te, Hg or Tl can be too wide as well as too narrow."], "caution": "Some of these results are doubtful; see the notes after them.", "values": {"exfoliation_energy_meV_per_Å2": 28.9, "exfoliation_energy_meV_per_atom": 112, "layer_band_gap_eV": 0.64, "layer_gap_is_direct": false, "layer_least_direct_gap_eV": 0.76, "layer_valence_top_at": "Γ", "layer_conduction_bottom_at": "M", "layer_ionisation_energy_eV": [5.77, 4.24], "layer_electron_affinity_eV": [5.13, 3.6], "layer_step_in_vacuum_level_eV": 1.53, "layer_magnetic_order": "none", "layer_thickness_between_outermost_nuclei_Å": 5.09, "layer_strain_when_freed_percent": -0.5, "layer_spacing_in_the_crystal_Å": 7.99, "shortest_contact_between_layers_Å": 3.76}, "structure": {"free_layer": {"layer_group_in_its_standard_setting": "p3m1", "cell": {"a": 4.22, "b": 4.22, "gamma": 120.0}, "columns": ["element", "x", "y", "height_Å"], "atoms": [["Zn", 0.3333, 0.6667, -1.807], ["Sb", 0.3333, 0.6667, 0.987], ["Sb", 0.0, 0.0, 2.546], ["Te", 0.0, 0.0, -2.546]], "relaxed_in": "r²SCAN+rVV10"}, "bulk_crystal": {"cell": {"a": 4.241, "c": 23.973}, "sites": [["Zn", "3a", 0, 0, 0], ["Sb", "3a", 0, 0, 0.1126], ["Sb", "3a", 0, 0, 0.8432], ["Te", "3a", 0, 0, 0.6296]], "relaxed_in": "r²SCAN+rVV10", "starting_structure": "a calculated one from the Alexandria database"}}, "ground_state": {"method": "r²SCAN+rVV10", "program": "dft", "energy_above_hull_meV_per_atom": 89, "magnetic_order": "none"}, "notes_on_the_results": {"notes": ["Where the edges lie is less sure than the gap, since other valleys may come close.", "The layer's gap in HSE06 isn't given, since that is set up only for a layer with a gap of its own whose two faces' vacuum levels differ by under 0.5 eV.", "In the DFT code's r²SCAN+rVV10, with no dipole correction, the layer's gap is 0.44 eV with spin–orbit coupling and 0.68 eV without. Without the dipole correction, the field of the layer's images can move both these results, so neither can be set against the 0.64 eV that it has with that correction.", "The gap with spin–orbit coupling isn't given as a value, since its run lacks a dipole correction.", "The shortest contact between the crystal's layers is Zn–Sb, which may be partly a chemical bond, unlike those in the van der Waals crystals of our tests."]}, "run_times": {"this_property": ["r²SCAN+rVV10 single point, 9 runs (4 atoms): from 7 s (36 k-points, cell with vacuum) to 51 s (1,521 k-points) on 4 vCPUs (AMD EPYC), summing to 4.5 min.", "r²SCAN+rVV10 single point (4 atoms, 1,521 k-points): 29 s on 16 vCPUs (AMD EPYC).", "r²SCAN+rVV10 relaxation in a fixed cell, 3 runs (4 atoms, 169 k-points, cell with vacuum): from 17 s (5 steps) to 21 s (6 steps) on 4 vCPUs (AMD EPYC), summing to 58 s.", "r²SCAN+rVV10 single point with band energies, 4 runs (4 atoms, 64 k-points, cell with vacuum): from 14 s (bands at 32 k-points) to 16 s (bands at 71 k-points) on 4 vCPUs (AMD EPYC), summing to 60 s.", "r²SCAN+rVV10+SOC single point with band energies (4 atoms, 36 k-points, bands at 9 k-points, cell with vacuum): 18 s on 4 vCPUs (AMD EPYC).", "r²SCAN+rVV10+SOC single point with band energies (4 atoms, 36 k-points, with a search for the band edges over many further k-points, cell with vacuum): 10 s on 16 vCPUs (AMD EPYC).", "Together these used 37 vCPU-minutes."]}}